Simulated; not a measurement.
{"formula": "FeNi3", "space_group": "Pm-3m", "property": "the elastic constants, and the bulk, shear and Young's moduli", "method": {"name": "small strains, starting from the crystal as relaxed in rev-vdW-DF2", "program": "VASP 6.6.1", "run_in": "rev-vdW-DF2", "as_run": ["VASP strained the relaxed crystal, in rev-vdW-DF2."], "in_general": "The cell is strained slightly along each independent direction, its atoms are relaxed, and the elastic constants are read from the stresses, in the ground state's own method and magnetic order. The moduli are Hill's means for a dense polycrystal at 0 K. They say how a perfect crystal gives at first, and nothing of when it yields or breaks. Our DFT code, VASP or ABINIT gives the forces and stresses, and our own scripts fit the constants to them. Outside our DFT code they also relax the atoms, and they correct VASP's stress for its cutoff."}, "notes": ["VASP strained the relaxed crystal, in rev-vdW-DF2."], "values": {"bulk_modulus_in_GPa": 207, "shear_modulus_in_GPa": 100, "Young's_modulus_in_GPa": 258}, "structure": {"cell": {"a": 3.519}, "sites": [["Fe", "1a", 0, 0, 0], ["Ni", "3c", 0, 0.5, 0.5]], "relaxed_in": "rev-vdW-DF2", "starting_structure": "a measured one from the Crystallography Open Database"}, "notes_on_the_results": {"notes": ["Elastic constants in GPa (atoms relaxed under strains of about 2%): C₁₁ = 292, C₁₂ = 164, C₄₄ = 134.", "A polycrystal, by Hill's mean: bulk modulus 207 GPa, shear modulus 99.7 GPa, Young's modulus 258 GPa, Poisson's ratio 0.29."]}, "run_times": {"this_calculation": ["The learned potential PET-OMat, finite-difference Hessian to precondition DFT's relaxation, 3 runs (4 atoms): 1 s each on 4 vCPUs (AMD EPYC), summing to 3 s.", "VASP, rev-vdW-DF2 relaxation in a fixed cell for the elastic constants, 3 runs (4 atoms, 21×21×21 k-mesh, spin-polarised, 1 step): 3.5 to 29 min each on 16 vCPUs (AMD EPYC), summing to 60 min.", "Together these used 16 vCPU-hours."]}}